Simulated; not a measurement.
{"material": "Si₀.₃₄₃₇₅Ge₀.₆₅₆₂₅/Si₀.₇₅Ge₀.₂₅ on Si₀.₅₃₁₂₅Ge₀.₄₆₈₇₅(110)", "family": "junctions of silicon, germanium and tin", "design": {"substrate": "Si0.53125Ge0.46875", "face": "110", "first": "Si0.34375Ge0.65625", "second": "Si0.75Ge0.25"}, "junction": "Si₀.₃₄₃₇₅Ge₀.₆₅₆₂₅/Si₀.₇₅Ge₀.₂₅ on Si₀.₅₃₁₂₅Ge₀.₄₆₈₇₅(110)", "substrate": "Si0.53125Ge0.46875", "face": "110", "method": "VASP. Each layer is strained to the substrate's lattice and relaxed in r²SCAN+rVV10. Its band edges are HSE06's, plus the shift that spin–orbit coupling gives the valence edge in r²SCAN. A superlattice of the two, relaxed in r²SCAN, lines them up. An alloy's conduction edge is the centre of its lowest unfolded valley. Its valence edge comes from the centre of its cell's three top levels, split again by the standard three-band formula, with its parents' calculated splitting under this strain and the cell's own strength of spin–orbit coupling.", "check_against_measurements": {"summary": "Against 19 measured junctions on (001), the barrier for holes missed by 0.10 eV on average, which passed narrowly. Most were measured by only one laboratory each, 17 have pure silicon as one side, and only three differ in tin, by up to 10%. The four barriers for electrons all join silicon to alloys with at most 35% germanium, so those in germanium-rich or tin alloys are unchecked, as are junctions of germanium with its tin alloys, the (110) face and the gaps.", "properties": {"barrier for holes": {"bar": "met", "least_change_taken_as_resolved": "0.2 eV"}, "barrier for electrons": {"bar": "missed, with only four measured junctions against the six needed, though those were 0.05 eV off on average", "least_change_taken_as_resolved": "0.2 eV"}}}, "limits": "The atoms are at rest and the interfaces abrupt. Each layer is taken as coherent and uniform, whether or not it could be grown so. This method's gaps are mostly too small, by up to about 0.3 eV in cubic III–V compounds, 0.5 in cubic II–VI ones and 0.9 in ZnO, so it can close a narrow gap that is really open. Against the centre of the top levels in cells of 256 atoms, in r²SCAN without spin–orbit coupling, an alloy's valence edge was mostly within 0.04 eV, but up to 0.12 too low in alloys of very unlike anions, whose highest, partly localised level lay up to 0.18 above it. The small cell also mixes the valleys, so the conduction edge can lie 0.3 eV above the cell's lowest level, and is then uncertain by about 0.1.", "definition": "A barrier is the step in energy that a carrier meets in passing from the first layer into the second, as the mean of the superlattice's two interfaces. For electrons it is the second layer's conduction edge less the first's, and for holes the first layer's valence edge less the second's.", "barriers_eV": {"HSE06": {"electrons": -0.202, "holes": 0.294}, "HSE06 with spin–orbit coupling": {"electrons": -0.202, "holes": 0.34}}, "alignment_as_calculated": "of type II, with electrons in the second layer and holes in the first, whose edges lie 0.66 eV apart", "first_layer": {"material": "Si0.34375Ge0.65625", "cell": "one special quasirandom structure of 32 atoms", "unstrained_a_by_Vegards_law_A": 5.575, "mean_strain_in_plane_percent": -0.74, "strain_along_growth_axis_percent": 0.2, "mean_tensile_stress_in_plane_GPa": -1.2, "mean_bond_lengths_A": {"Ge–Ge": 2.429, "Si–Ge": 2.393, "Si–Si": 2.354}, "band_gap_eV": {"HSE06": 0.926, "HSE06 with spin–orbit coupling": 0.862}, "HSE06_valleys_above_conduction_edge_eV": {"Δ": [0.08, 0.08, 0.0], "X": [0.2, 0.19, 0.1], "L": [0.39, 0.37, 0.25, 0.27], "Γ": [1.14]}, "splitting_of_top_two_valence_bands_from_its_parents_under_this_strain_eV": 0.057, "small_cells_own_highest_level_above_the_valence_edge_eV": -0.009, "structure_before_relaxing": {"cell_A": [[7.826, 0.0, 0.0], [0.0, 11.068, 0.0], [0.0, 0.0, 7.919]], "symbols": ["Ge", "Ge", "Ge", "Si", "Ge", "Ge", "Ge", "Ge", "Si", "Ge", "Ge", "Ge", "Si", "Si", "Ge", "Ge", "Ge", "Ge", "Si", "Ge", "Ge", "Si", "Si", "Ge", "Si", "Si", "Si", "Ge", "Ge", "Ge", "Si", "Ge"], "positions_A": [[0.0, 0.0, 0.99], [0.0, 1.384, 2.97], [1.957, 2.767, 2.97], [1.957, 4.15, 0.99], [0.0, 0.0, 4.95], [0.0, 1.384, 6.929], [1.957, 2.767, 6.929], [1.957, 4.15, 4.95], [0.0, 5.534, 0.99], [0.0, 6.918, 2.97], [1.957, 8.301, 2.97], [1.957, 9.684, 0.99], [0.0, 5.534, 4.95], [0.0, 6.918, 6.929], [1.957, 8.301, 6.929], [1.957, 9.684, 4.95], [3.913, 0.0, 0.99], [3.913, 1.384, 2.97], [5.87, 2.767, 2.97], [5.87, 4.15, 0.99], [3.913, 0.0, 4.95], [3.913, 1.384, 6.929], [5.87, 2.767, 6.929], [5.87, 4.15, 4.95], [3.913, 5.534, 0.99], [3.913, 6.918, 2.97], [5.87, 8.301, 2.97], [5.87, 9.684, 0.99], [3.913, 5.534, 4.95], [3.913, 6.918, 6.929], [5.87, 8.301, 6.929], [5.87, 9.684, 4.95]]}, "structure_after_relaxing": {"cell_A": [[7.826, 0.0, 0.0], [0.0, 11.068, 0.0], [0.0, 0.0, 7.9]], "symbols": ["Ge", "Ge", "Ge", "Si", "Ge", "Ge", "Ge", "Ge", "Si", "Ge", "Ge", "Ge", "Si", "Si", "Ge", "Ge", "Ge", "Ge", "Si", "Ge", "Ge", "Si", "Si", "Ge", "Si", "Si", "Si", "Ge", "Ge", "Ge", "Si", "Ge"], "positions_A": [[-0.017, -0.003, 0.991], [-0.028, 1.408, 2.955], [1.948, 2.817, 2.932], [1.959, 4.208, 0.983], [-0.013, 0.002, 4.934], [-0.027, 1.408, 6.92], [1.984, 2.795, 6.944], [1.934, 4.187, 4.943], [0.008, 5.531, 0.96], [-0.026, 6.88, 2.959], [1.983, 8.272, 2.958], [1.958, 9.683, 0.983], [-0.016, 5.551, 4.966], [-0.027, 6.88, 6.917], [1.926, 8.265, 6.916], [1.963, 9.677, 4.941], [3.932, 0.021, 0.957], [3.939, 1.414, 2.959], [5.875, 2.795, 2.959], [5.866, 4.152, 0.985], [3.928, 0.026, 4.969], [3.94, 1.414, 6.917], [5.845, 2.774, 6.918], [5.892, 4.13, 4.942], [3.904, 5.537, 1.012], [3.94, 6.903, 2.932], [5.847, 8.264, 2.954], [5.87, 9.623, 0.984], [3.929, 5.559, 4.911], [3.939, 6.902, 6.943], [5.897, 8.259, 6.92], [5.865, 9.618, 4.941]]}}, "second_layer": {"material": "Si0.75Ge0.25", "cell": "one special quasirandom structure of 32 atoms", "unstrained_a_by_Vegards_law_A": 5.486, "mean_strain_in_plane_percent": 0.87, "strain_along_growth_axis_percent": -0.51, "mean_tensile_stress_in_plane_GPa": 2.1, "mean_bond_lengths_A": {"Ge–Ge": 2.445, "Si–Ge": 2.4, "Si–Si": 2.369}, "band_gap_eV": {"HSE06": 1.018, "HSE06 with spin–orbit coupling": 1.0}, "HSE06_valleys_above_conduction_edge_eV": {"Δ": [0.0, 0.0, 0.02], "X": [0.1, 0.12, 0.07], "L": [0.61, 0.62, 0.77, 0.78], "Γ": [1.94]}, "splitting_of_top_two_valence_bands_from_its_parents_under_this_strain_eV": 0.088, "small_cells_own_highest_level_above_the_valence_edge_eV": 0.005, "structure_before_relaxing": {"cell_A": [[7.826, 0.0, 0.0], [0.0, 11.068, 0.0], [0.0, 0.0, 7.718]], "symbols": ["Si", "Si", "Si", "Ge", "Si", "Si", "Si", "Si", "Ge", "Si", "Si", "Si", "Ge", "Si", "Si", "Si", "Si", "Si", "Si", "Si", "Si", "Ge", "Ge", "Si", "Ge", "Si", "Ge", "Si", "Si", "Ge", "Si", "Si"], "positions_A": [[0.0, 0.0, 0.965], [0.0, 1.384, 2.894], [1.957, 2.767, 2.894], [1.957, 4.15, 0.965], [0.0, 0.0, 4.824], [0.0, 1.384, 6.753], [1.957, 2.767, 6.753], [1.957, 4.15, 4.824], [0.0, 5.534, 0.965], [0.0, 6.918, 2.894], [1.957, 8.301, 2.894], [1.957, 9.684, 0.965], [0.0, 5.534, 4.824], [0.0, 6.918, 6.753], [1.957, 8.301, 6.753], [1.957, 9.684, 4.824], [3.913, 0.0, 0.965], [3.913, 1.384, 2.894], [5.87, 2.767, 2.894], [5.87, 4.15, 0.965], [3.913, 0.0, 4.824], [3.913, 1.384, 6.753], [5.87, 2.767, 6.753], [5.87, 4.15, 4.824], [3.913, 5.534, 0.965], [3.913, 6.918, 2.894], [5.87, 8.301, 2.894], [5.87, 9.684, 0.965], [3.913, 5.534, 4.824], [3.913, 6.918, 6.753], [5.87, 8.301, 6.753], [5.87, 9.684, 4.824]]}, "structure_after_relaxing": {"cell_A": [[7.826, 0.0, 0.0], [0.0, 11.068, 0.0], [0.0, 0.0, 7.719]], "symbols": ["Si", "Si", "Si", "Ge", "Si", "Si", "Si", "Si", "Ge", "Si", "Si", "Si", "Ge", "Si", "Si", "Si", "Si", "Si", "Si", "Si", "Si", "Ge", "Ge", "Si", "Ge", "Si", "Ge", "Si", "Si", "Ge", "Si", "Si"], "positions_A": [[0.008, 0.002, 0.969], [-0.003, 1.378, 2.903], [1.956, 2.72, 2.923], [1.947, 4.107, 0.969], [0.004, -0.004, 4.82], [0.025, 1.363, 6.746], [1.935, 2.746, 6.725], [1.973, 4.129, 4.819], [-0.02, 5.558, 0.969], [0.024, 6.952, 2.9], [1.956, 8.304, 2.899], [1.953, 9.688, 0.976], [0.007, 5.535, 4.82], [-0.003, 6.969, 6.749], [1.936, 8.332, 6.751], [1.95, 9.693, 4.814], [3.907, -0.025, 0.989], [3.916, 1.371, 2.899], [5.87, 2.743, 2.899], [5.877, 4.136, 0.997], [3.911, -0.03, 4.8], [3.887, 1.357, 6.75], [5.893, 2.77, 6.749], [5.853, 4.157, 4.792], [3.931, 5.527, 0.99], [3.888, 6.929, 2.923], [5.869, 8.31, 2.903], [5.874, 9.715, 0.949], [3.906, 5.508, 4.8], [3.917, 6.949, 6.724], [5.891, 8.34, 6.747], [5.877, 9.72, 4.841]]}}, "superlattice_before_relaxing": {"cell_A": [[7.826, 0.0, 0.0], [0.0, 11.068, 0.0], [0.0, 0.0, 31.239]], "symbols": ["Ge", "Ge", "Ge", "Si", "Ge", "Ge", "Ge", "Ge", "Si", "Ge", "Ge", "Ge", "Si", "Si", "Ge", "Ge", "Ge", "Ge", "Si", "Ge", "Ge", "Si", "Si", "Ge", "Si", "Si", "Si", "Ge", "Ge", "Ge", "Si", "Ge", "Ge", "Ge", "Ge", "Si", "Ge", "Ge", "Ge", "Ge", "Si", "Ge", "Ge", "Ge", "Si", "Si", "Ge", "Ge", "Ge", "Ge", "Si", "Ge", "Ge", "Si", "Si", "Ge", "Si", "Si", "Si", "Ge", "Ge", "Ge", "Si", "Ge", "Si", "Si", "Si", "Ge", "Si", "Si", "Si", "Si", "Ge", "Si", "Si", "Si", "Ge", "Si", "Si", "Si", "Si", "Si", "Si", "Si", "Si", "Ge", "Ge", "Si", "Ge", "Si", "Ge", "Si", "Si", "Ge", "Si", "Si", "Si", "Si", "Si", "Ge", "Si", "Si", "Si", "Si", "Ge", "Si", "Si", "Si", "Ge", "Si", "Si", "Si", "Si", "Si", "Si", "Si", "Si", "Ge", "Ge", "Si", "Ge", "Si", "Ge", "Si", "Si", "Ge", "Si", "Si"], "positions_A": [[7.809, 11.065, 0.991], [7.798, 1.408, 2.955], [1.948, 2.817, 2.932], [1.959, 4.208, 0.983], [7.813, 0.002, 4.934], [7.8, 1.408, 6.92], [1.984, 2.795, 6.944], [1.934, 4.187, 4.943], [0.008, 5.531, 0.96], [7.8, 6.88, 2.959], [1.983, 8.272, 2.958], [1.958, 9.683, 0.983], [7.81, 5.551, 4.966], [7.799, 6.88, 6.917], [1.926, 8.265, 6.916], [1.963, 9.677, 4.941], [3.932, 0.021, 0.957], [3.939, 1.414, 2.959], [5.875, 2.795, 2.959], [5.866, 4.152, 0.985], [3.928, 0.026, 4.969], [3.94, 1.414, 6.917], [5.845, 2.774, 6.918], [5.892, 4.13, 4.942], [3.904, 5.537, 1.012], [3.94, 6.903, 2.932], [5.847, 8.264, 2.954], [5.87, 9.623, 0.984], [3.929, 5.559, 4.911], [3.939, 6.902, 6.943], [5.897, 8.259, 6.92], [5.865, 9.618, 4.941], [7.809, 11.065, 8.891], [7.798, 1.408, 10.856], [1.948, 2.817, 10.833], [1.959, 4.208, 8.884], [7.813, 0.002, 12.834], [7.8, 1.408, 14.82], [1.984, 2.795, 14.844], [1.934, 4.187, 12.843], [0.008, 5.531, 8.861], [7.8, 6.88, 10.86], [1.983, 8.272, 10.859], [1.958, 9.683, 8.883], [7.81, 5.551, 12.866], [7.799, 6.88, 14.818], [1.926, 8.265, 14.816], [1.963, 9.677, 12.842], [3.932, 0.021, 8.857], [3.939, 1.414, 10.86], [5.875, 2.795, 10.859], [5.866, 4.152, 8.885], [3.928, 0.026, 12.869], [3.94, 1.414, 14.817], [5.845, 2.774, 14.818], [5.892, 4.13, 12.843], [3.904, 5.537, 8.912], [3.94, 6.903, 10.833], [5.847, 8.264, 10.855], [5.87, 9.623, 8.884], [3.929, 5.559, 12.812], [3.939, 6.902, 14.843], [5.897, 8.259, 14.82], [5.865, 9.618, 12.841], [0.008, 0.002, 16.77], [7.824, 1.378, 18.703], [1.956, 2.72, 18.724], [1.947, 4.107, 16.769], [0.004, 11.064, 20.621], [0.025, 1.363, 22.546], [1.935, 2.746, 22.525], [1.973, 4.129, 20.62], [7.807, 5.558, 16.769], [0.024, 6.952, 18.7], [1.956, 8.304, 18.7], [1.953, 9.688, 16.777], [0.007, 5.535, 20.621], [7.823, 6.969, 22.55], [1.936, 8.332, 22.552], [1.95, 9.693, 20.615], [3.907, 11.043, 16.79], [3.916, 1.371, 18.699], [5.87, 2.743, 18.7], [5.877, 4.136, 16.797], [3.911, 11.038, 20.601], [3.887, 1.357, 22.551], [5.893, 2.77, 22.55], [5.853, 4.157, 20.592], [3.931, 5.527, 16.791], [3.888, 6.929, 18.724], [5.869, 8.31, 18.704], [5.874, 9.715, 16.75], [3.906, 5.508, 20.6], [3.917, 6.949, 22.524], [5.891, 8.34, 22.548], [5.877, 9.72, 20.642], [0.008, 0.002, 24.489], [7.824, 1.378, 26.422], [1.956, 2.72, 26.443], [1.947, 4.107, 24.488], [0.004, 11.064, 28.34], [0.025, 1.363, 30.266], [1.935, 2.746, 30.244], [1.973, 4.129, 28.339], [7.807, 5.558, 24.489], [0.024, 6.952, 26.419], [1.956, 8.304, 26.419], [1.953, 9.688, 24.496], [0.007, 5.535, 28.34], [7.823, 6.969, 30.269], [1.936, 8.332, 30.271], [1.95, 9.693, 28.334], [3.907, 11.043, 24.509], [3.916, 1.371, 26.418], [5.87, 2.743, 26.419], [5.877, 4.136, 24.516], [3.911, 11.038, 28.32], [3.887, 1.357, 30.27], [5.893, 2.77, 30.269], [5.853, 4.157, 28.311], [3.931, 5.527, 24.51], [3.888, 6.929, 26.443], [5.869, 8.31, 26.423], [5.874, 9.715, 24.469], [3.906, 5.508, 28.319], [3.917, 6.949, 30.243], [5.891, 8.34, 30.267], [5.877, 9.72, 28.361]]}, "superlattice_after_relaxing": {"cell_A": [[7.826, 0.0, 0.0], [0.0, 11.068, 0.0], [0.0, 0.0, 31.239]], "symbols": ["Ge", "Ge", "Ge", "Si", "Ge", "Ge", "Ge", "Ge", "Si", "Ge", "Ge", "Ge", "Si", "Si", "Ge", "Ge", "Ge", "Ge", "Si", "Ge", "Ge", "Si", "Si", "Ge", "Si", "Si", "Si", "Ge", "Ge", "Ge", "Si", "Ge", "Ge", "Ge", "Ge", "Si", "Ge", "Ge", "Ge", "Ge", "Si", "Ge", "Ge", "Ge", "Si", "Si", "Ge", "Ge", "Ge", "Ge", "Si", "Ge", "Ge", "Si", "Si", "Ge", "Si", "Si", "Si", "Ge", "Ge", "Ge", "Si", "Ge", "Si", "Si", "Si", "Ge", "Si", "Si", "Si", "Si", "Ge", "Si", "Si", "Si", "Ge", "Si", "Si", "Si", "Si", "Si", "Si", "Si", "Si", "Ge", "Ge", "Si", "Ge", "Si", "Ge", "Si", "Si", "Ge", "Si", "Si", "Si", "Si", "Si", "Ge", "Si", "Si", "Si", "Si", "Ge", "Si", "Si", "Si", "Ge", "Si", "Si", "Si", "Si", "Si", "Si", "Si", "Si", "Ge", "Ge", "Si", "Ge", "Si", "Ge", "Si", "Si", "Ge", "Si", "Si"], "positions_A": [[7.82, 11.087, 0.937], [7.8, 1.408, 2.929], [1.946, 2.824, 2.918], [1.952, 4.197, 0.95], [7.811, 0.008, 4.92], [7.798, 1.409, 6.916], [1.984, 2.797, 6.937], [1.933, 4.19, 4.934], [0.021, 5.56, 0.977], [7.802, 6.883, 2.982], [1.978, 8.275, 2.952], [1.952, 9.656, 0.949], [7.808, 5.551, 4.978], [7.798, 6.886, 6.92], [1.925, 8.274, 6.914], [1.963, 9.686, 4.934], [3.919, -0.002, 0.988], [3.938, 1.422, 2.963], [5.879, 2.803, 2.955], [5.875, 4.188, 0.999], [3.929, 0.036, 4.975], [3.94, 1.416, 6.926], [5.844, 2.776, 6.926], [5.892, 4.128, 4.948], [3.892, 5.548, 0.998], [3.936, 6.907, 2.925], [5.85, 8.269, 2.953], [5.875, 9.631, 0.984], [3.93, 5.564, 4.906], [3.939, 6.907, 6.938], [5.897, 8.266, 6.92], [5.863, 9.621, 4.939], [7.808, 11.072, 8.898], [7.798, 1.421, 10.866], [1.948, 2.833, 10.832], [1.958, 4.212, 8.875], [7.806, -0.0, 12.838], [7.793, 1.36, 14.861], [1.981, 2.734, 14.808], [1.932, 4.193, 12.853], [0.009, 5.535, 8.857], [7.8, 6.876, 10.855], [1.984, 8.27, 10.87], [1.957, 9.686, 8.893], [7.806, 5.564, 12.869], [7.792, 6.922, 14.795], [1.924, 8.31, 14.863], [1.963, 9.683, 12.854], [3.932, 0.027, 8.869], [3.939, 1.427, 10.869], [5.875, 2.808, 10.873], [5.866, 4.157, 8.891], [3.934, 0.027, 12.87], [3.946, 1.372, 14.847], [5.847, 2.759, 14.852], [5.893, 4.128, 12.871], [3.902, 5.539, 8.904], [3.939, 6.896, 10.827], [5.845, 8.257, 10.848], [5.869, 9.626, 8.886], [3.932, 5.571, 12.819], [3.947, 6.948, 14.829], [5.901, 8.322, 14.836], [5.863, 9.618, 12.822], [-0.002, -0.02, 16.822], [7.821, 1.376, 18.726], [1.958, 2.711, 18.737], [1.955, 4.12, 16.802], [0.005, 11.058, 20.633], [0.025, 1.361, 22.55], [1.935, 2.744, 22.532], [1.974, 4.124, 20.627], [7.794, 5.531, 16.75], [0.021, 6.949, 18.676], [1.961, 8.301, 18.703], [1.958, 9.714, 16.808], [0.008, 5.534, 20.608], [7.823, 6.963, 22.546], [1.936, 8.325, 22.552], [1.949, 9.684, 20.62], [3.918, 11.063, 16.762], [3.919, 1.364, 18.696], [5.868, 2.733, 18.703], [5.869, 4.101, 16.783], [3.909, 11.029, 20.596], [3.887, 1.354, 22.543], [5.893, 2.767, 22.543], [5.853, 4.156, 20.587], [3.944, 5.517, 16.801], [3.892, 6.925, 18.728], [5.866, 8.306, 18.704], [5.872, 9.708, 16.75], [3.905, 5.504, 20.604], [3.917, 6.943, 22.529], [5.892, 8.334, 22.547], [5.879, 9.716, 20.643], [0.008, -0.004, 24.484], [7.823, 1.366, 26.414], [1.956, 2.704, 26.444], [1.949, 4.103, 24.497], [0.009, 11.067, 28.337], [0.03, 1.409, 30.229], [1.937, 2.804, 30.276], [1.974, 4.125, 28.329], [7.806, 5.556, 24.493], [0.024, 6.957, 26.425], [1.956, 8.308, 26.408], [1.953, 9.686, 24.487], [0.01, 5.525, 28.337], [7.83, 6.931, 30.29], [1.937, 8.29, 30.225], [1.949, 9.688, 28.323], [3.908, 11.037, 24.498], [3.918, 1.357, 26.41], [5.871, 2.73, 26.408], [5.877, 4.13, 24.512], [3.906, 11.036, 28.322], [3.881, 1.399, 30.241], [5.89, 2.781, 30.235], [5.852, 4.159, 28.285], [3.934, 5.526, 24.519], [3.889, 6.936, 26.449], [5.871, 8.319, 26.429], [5.874, 9.711, 24.466], [3.903, 5.498, 28.312], [3.91, 6.907, 30.258], [5.889, 8.281, 30.25], [5.878, 9.719, 28.381]]}, "run_times": ["r²SCAN+rVV10 relaxation of a strained layer in VASP, 2 runs (32 atoms): 928 to 2,207 s each on 16 vCPUs (AMD EPYC).", "r²SCAN and HSE06 levels of a strained layer in VASP, 2 runs (32 atoms): 923 to 2,435 s each on 16 vCPUs (AMD EPYC).", "r²SCAN levels of a strained layer, without and with spin–orbit coupling, in VASP, 2 runs (32 atoms): 410 to 610 s each on 16 vCPUs (Intel Xeon).", "r²SCAN relaxation of the superlattice in VASP (128 atoms): 3,630 s on 60 vCPUs (AMD EPYC)."]}